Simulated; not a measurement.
{"formula": "SeO2", "space_group": "Pmc2_1", "property": "electric field gradients and quadrupole couplings", "method": {"name": "r²SCAN+rVV10", "program": "dft", "known_error": "In our tests on 74 crystals, 83 quadrupole couplings of various elements lay typically 10% from the measured ones, and within 25% four times in five, though small ones can be far off."}, "notes": ["The gradients are for atoms at rest. Vzz is the tensor's principal value of largest size. A coupling is the size of eQVzz/h, for the isotope's tabulated quadrupole moment Q (Stone, IAEA, INDC(NDS)-0833, 2021). A site's number counts its element's sites in the structure's order.", "The remaining notes are on the crystal's structure and ground state.", "The gap in r²SCAN+rVV10 is typically 20 to 30% too narrow, by our tests."], "caution": "Some of these results are doubtful; see the notes after them.", "values": {"sites": {"Se1": {"Vzz_1e21_V_per_m2": -40.5, "asymmetry": 0.25}, "Se2": {"Vzz_1e21_V_per_m2": -40.5, "asymmetry": 0.23}, "Se3": {"Vzz_1e21_V_per_m2": -40.1, "asymmetry": 0.24}, "Se4": {"Vzz_1e21_V_per_m2": -40.8, "asymmetry": 0.23}, "O1": {"Vzz_1e21_V_per_m2": 13.7, "asymmetry": 0.29, "Vzz_axis": "towards a neighbouring Se", "isotope": "17O", "quadrupole_coupling_size_MHz": 8.5, "highest_NQR_line_MHz": 2.51}, "O2": {"Vzz_1e21_V_per_m2": 14.0, "asymmetry": 0.28, "Vzz_axis": "towards a neighbouring Se", "isotope": "17O", "quadrupole_coupling_size_MHz": 8.69, "highest_NQR_line_MHz": 2.57}, "O3": {"Vzz_1e21_V_per_m2": 13.9, "asymmetry": 0.3, "Vzz_axis": "towards a neighbouring Se", "isotope": "17O", "quadrupole_coupling_size_MHz": 8.57, "highest_NQR_line_MHz": 2.53}, "O4": {"Vzz_1e21_V_per_m2": 13.9, "asymmetry": 0.23, "Vzz_axis": "towards a neighbouring Se", "isotope": "17O", "quadrupole_coupling_size_MHz": 8.61, "highest_NQR_line_MHz": 2.56}, "O5": {"Vzz_1e21_V_per_m2": 14.7, "asymmetry": 0.94, "Vzz_axis": "at 27° to its shortest bond (to Se)", "isotope": "17O", "quadrupole_coupling_size_MHz": 9.12, "highest_NQR_line_MHz": 2.44}, "O6": {"Vzz_1e21_V_per_m2": 14.9, "asymmetry": 0.93, "Vzz_axis": "at 27° to its shortest bond (to Se)", "isotope": "17O", "quadrupole_coupling_size_MHz": 9.2, "highest_NQR_line_MHz": 2.46}}}, "structure": {"cell": {"a": 5.081, "b": 4.496, "c": 14.602}, "sites": [["Se", "2a", 0, 0.0252, 0], ["Se", "2a", 0, 0.4576, 0.2522], ["Se", "2b", 0.5, 0.1651, 0.6892], ["Se", "2b", 0.5, 0.4123, 0.9418], ["O", "2a", 0, 0.1024, 0.2321], ["O", "2a", 0, 0.3264, 0.474], ["O", "2b", 0.5, 0.0254, 0.5864], ["O", "2b", 0.5, 0.4428, 0.3397], ["O", "4c", 0.249, 0.4409, 0.669], ["O", "4c", 0.2502, 0.1366, 0.9195]], "relaxed_in": "r²SCAN+rVV10", "starting_structure": "a calculated one from the Materials Project"}, "ground_state": {"method": "r²SCAN+rVV10", "program": "dft", "energy_above_hull_meV_per_atom": 0, "magnetic_order": "none"}, "notes_on_the_results": {"notes": ["By Löwdin's projections, O2's p orbital along the axis of Vzz holds 1.40 electrons, and the two across it 1.76 each on average; O5's p orbital along the axis of Vzz holds 1.34 electrons, and the two across it 1.76 each on average; O6's p orbital along the axis of Vzz holds 1.34 electrons, and the two across it 1.76 each on average. These counts move charge from anions to cations, so they compare only between sites with like neighbours, and to about 0.03 electron. In our tests such counts followed large changes of a gradient, but not always those of about 10%.", "Where the asymmetry is near 1, Vzz's sign and axis say little."]}, "run_times": {"this_property": ["r²SCAN+rVV10 single point with electric field gradients (24 atoms, 120 k-points): 21 s on 16 vCPUs (AMD EPYC).", "r²SCAN+rVV10 single point (24 atoms, 120 k-points): 27 s on 16 vCPUs (AMD EPYC).", "Together these used 13 vCPU-minutes."]}}